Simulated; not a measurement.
{"formula": "CoSn4", "space_group": "P3_121", "property": "optical response and colour of a metal", "method": {"name": "r²SCAN", "program": "dft", "known_error": "In our tests on 21 metals, its reflectance near 633 nm missed the measured one by 4 percentage points in the median, but by 19 to 28 in copper, TiN and AuAl₂, and in an earlier test by 38 in VN."}, "notes": ["The spectrum is that of independent particles, without local fields or spin–orbit coupling. The free electrons' damping isn't calculated, but taken as 0.1 eV. The transitions between bands are smeared by 0.1 eV, and their lifetimes, which would smooth peaks and dips, are left out.", "A reflectance is a flat surface's at normal incidence, and the colour is that of its mirror reflection in daylight. They and ε are means over polarisations. The film is free-standing and has that mean ε, and the sunlight is AM1.5G. The sphere is far smaller than the wavelength, and a value for a range is a mean over photon energy.", "The lowest plasmon is taken as the first energy at which ε₁ rises through zero with an ε₂ under 2, or under 5 if that zero is sharp. The strongest peak of energy loss can lie far higher. Over 8 eV ε₁ often grazes zero, so the plasmon can be many eV wide, and another zero could have counted. Its energy hasn't been tested against measurement.", "The remaining notes are on the crystal's structure and ground state.", "r²SCAN puts the magnetic metals Cr, Fe and Co too low in energy beside many of their compounds, so one that has been made can seem unstable, most of all where that element is among its competing phases. r²SCAN puts grey tin, the reference for Sn, about 0.1 eV per atom too far below white tin, the metal (against the real difference in Mehl et al., arXiv:2010.07168). So a metal's formation energy can be about 0.1 eV too high for each Sn atom, as our fit to measured intermetallics also finds, with a wide scatter. That changes its energy above the hull only where elemental Sn is a competing phase."], "caution": "The crystal's structure or ground state is in some doubt; see the notes after the results.", "values": {"unscreened_plasma_energy_of_free_electrons_eV": 1.85, "least_unscreened_plasma_energy_over_polarisations_eV": 1.37, "polarisation_of_plasmon_and_onset": "along c", "lowest_plasmon_eV": 14.48, "interband_onset_eV": null, "reflectance_percent": {"450 nm": 67, "550 nm": 66, "633 nm": 64, "650 nm": 64}, "permittivity_at_633_nm": {"ε1": 5.4, "ε2": 45}, "interband_ε2": {"0.5 eV": 55, "0.75 eV": 49, "1 eV": 52, "1.25 eV": 49, "1.5 eV": 53, "2 eV": 45, "3 eV": 29, "5 eV": 6.1}, "colour_CIELAB": {"L*": 85, "a*": 0, "b*": -1, "C*": 1}, "sunlight_absorbed_by_an_opaque_piece_percent": 35, "daylight_through_a_10_nm_film_percent": 9, "width_of_hyperbolic_range_eV": 0.0, "absorption_of_a_small_sphere_in_water_um2_per_um3": {"400 to 700 nm": 6.9, "700 to 1350 nm": 2.2}, "mean_interband_ε2_from_800_to_2500_nm": 51}, "structure": {"cell": {"a": 6.728, "c": 8.508}, "sites": [["Co", "3a", 0.3123, 0, "1/3"], ["Sn", "3b", 0.0812, 0, "5/6"], ["Sn", "3b", 0.6311, 0, "5/6"], ["Sn", "6c", 0.2453, 0.5021, 0.9232]], "relaxed_in": "r²SCAN", "starting_structure": "a guess, made by putting other elements into another crystal's structure, and relaxing or resizing it with learned potentials"}, "ground_state": {"method": "r²SCAN", "program": "dft", "energy_above_hull_meV_per_atom": 105, "magnetic_order": "none"}, "notes_on_the_results": {"notes": ["The free electrons' plasma energy is 1.85 eV (1.4 across c and 2.6 along c). The plasmon is given for light polarised along c, where the crystal conducts best. That polarisation's ε₁ first rises through zero at 0.21 eV, but with an ε₂ of 116 that is too damped to count as a plasmon. The lowest zero that is sharp, or has little loss, is the plasmon at 14.48 eV.", "Up to 8 eV, the mean ε₂ of the transitions between bands has a local peak of 58 at 0.4 eV. For light polarised along c, the ε₂ of the transitions between bands is already over 1 at 0.3 eV, the lowest energy that is looked at, so no onset is given. A clear window, in which it stays under 1 just above the plasmon, is looked for only where the plasmon lies under 5 eV.", "The absorption of a small sphere of it in water has no strong, clear peak between 0.5 and 5 eV, but rises to 50 μm² per μm³ by 5 eV. The sphere's plasmon needs ε₁ near −3.5 and a small ε₂.", "From 2.13 eV to 2.19 eV, ε₁ is negative for one polarisation and positive for another. But to count as hyperbolic it has to be larger in size than ε₂ in both, and no such range is 0.05 eV wide. Within that stretch it comes nearest at 2.15 eV, where ε is 0.82 + 44i across c and −0.98 + 43i along c.", "The remaining notes are on the crystal's structure and ground state.", "Another structure of this formula, one built by analogy with a form of RhSn₄, in space group I4_1/acd, lies 18 meV per atom below the crystal."]}, "run_times": {"this_property": ["r²SCAN single point with independent-particle optics (15 atoms, 240 k-points, 219 bands, k·p interpolation between the k-points): 4.0 min on 4 vCPUs (AMD EPYC)."]}}